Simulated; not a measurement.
{"formula": "ScHf2Rh5", "space_group": "Pbam", "property": "relaxed structure and formation energy", "method": {"name": "r²SCAN", "program": "dft", "known_error": "On alloys and other crystals with few anions or none in our tests, it missed measured formation enthalpies by 0.05 eV per atom and volumes by 1.5% on average. Its competing phases and elements may have used any of our builds. Put on one zero, their energies agreed within 0.13 meV per atom in nine of ten, but about one magnetic run in fifty ended in another state."}, "notes": ["A learned potential took the relaxation's first steps, and DFT finished it. No distortion of lower symmetry was looked for, except any that an order of spins or orbitals brings, so the crystal may be unstable against one.", "The values with spin–orbit coupling rest on a further run, with no atom moved. All the others leave it out.", "The hull is built from a list of measured and predicted phases of these elements, in the same method. Most of those were relaxed by a learned potential and then loosely by DFT, which in a few left the potential's cell as it was.", "In our tests the cohesive energies of 22 transition metals missed by 0.4 eV per atom on average, and a compound carries its elements' errors in proportion.", "The states at the Fermi level are averaged over about 0.1 eV.", "A label such as Rh1 counts that element's sites, in the structure's order.", "The formation energy is relative to hcp Sc (ferromagnetic in r²SCAN, unlike the real metal; the moments lower that metal by about 40 meV per Sc atom), hcp Hf and fcc Rh.", "Our list of phases has no other structure of this formula, so none was compared."], "values": {"formation_energy_eV_per_atom": -0.918, "energy_above_hull_meV_per_atom": 18, "cohesive_energy_eV_per_atom": 6.41, "band_gap_eV": 0.0, "states_at_fermi_level_per_eV_per_atom": 0.63, "unenhanced_sommerfeld_coefficient_mJ_per_K2_per_mol_of_atoms": 1.49, "density_g_per_cm3": 11.97, "volume_Å3_per_atom": 15.89, "magnetic_order": "none", "formation_energy_with_spin_orbit_eV_per_atom": -0.919, "band_gap_with_spin_orbit_eV": 0.0, "states_at_fermi_level_with_spin_orbit_per_eV_per_atom": 0.63, "dimensions_of_bonding": 3, "is_polar": false, "nearest_neighbours_Å": {"Sc–Rh": 2.62, "Hf–Rh": 2.67}, "neighbours": {"Sc": "8 Rh (4 at 2.62, 2 at 2.72 and 2 at 2.77 Å) and 4 Hf at 3.24 Å", "Hf": "10 Rh at 2.67 to 2.93 Å and 2 Sc at 3.24 Å", "Rh1": "2 Sc at 2.77 Å, 4 Hf at 2.77 Å and 6 Rh (2 at 2.80 and 4 at 3.00 Å) [cuboctahedron]", "Rh2": "1 Sc at 2.72 Å, 4 Hf (2 at 2.75 and 2 at 2.80 Å) and 7 Rh at 2.77 to 3.01 Å [cuboctahedron]", "Rh3": "2 Sc at 2.62 Å, 4 Hf at 2.67 to 2.93 Å and 7 Rh at 2.91 to 3.10 Å"}, "shortest_distances_of_other_pairs_Å": {"Hf–Hf": 3.59}, "lowest_mixture_of_other_formulas": [{"formula": "Hf3Rh5", "space_group": "Pbam", "share_of_atoms": 0.5, "formation_energy_eV_per_atom": -0.945, "structure_is_from": "the Materials Project"}, {"formula": "HfRh3", "space_group": "Pm-3m", "share_of_atoms": 0.25, "formation_energy_eV_per_atom": -0.779, "structure_is_from": "the Materials Project"}, {"formula": "ScRh", "space_group": "Pm-3m", "share_of_atoms": 0.25, "formation_energy_eV_per_atom": -1.075, "structure_is_from": "the Materials Project"}], "energy_above_that_mixture_meV_per_atom": 18}, "structure": {"cell": {"a": 5.542, "b": 10.837, "c": 4.232}, "sites": [["Sc", "2a", 0, 0, 0], ["Hf", "4h", 0.1584, 0.3556, 0.5], ["Rh", "2c", 0, 0.5, 0], ["Rh", "4g", 0.0949, 0.7541, 0], ["Rh", "4h", 0.182, 0.1086, 0.5]], "relaxed_in": "r²SCAN", "before_relaxation": {"source": "a guess, made by putting other elements into another crystal's structure, and relaxing or resizing it with learned potentials", "space_group": "Pbam", "cell": {"a": 5.552, "b": 10.82, "c": 4.231}, "sites": [["Sc", "2a", 0, 0, 0], ["Hf", "4h", 0.1568, 0.3561, 0.5], ["Rh", "2c", 0, 0.5, 0], ["Rh", "4g", 0.1029, 0.7536, 0], ["Rh", "4h", 0.1778, 0.1086, 0.5]]}}, "notes_on_the_results": {"notes": ["The relaxed crystal is itself among the listed phases, one built by analogy with a form of Hf₂Rh₅Si.", "No lower state came from starting with parallel or opposed spins."]}, "run_times": {"relaxation_and_ground_state": ["The learned potential PET-MAD, first guess at the structure, which DFT may not use (16 atoms): 18 s on 4 vCPUs (AMD EPYC).", "r²SCAN single point, 3 runs (16 atoms): from 11 s (140 k-points, light settings) to 42 s (40 k-points, spin-polarised) on 4 vCPUs, summing to 91 s.", "r²SCAN single point, 10 runs: from 8 s to 30 s (both of those: 16 atoms, 140 k-points, spin-polarised, light settings) on 16 vCPUs, summing to 3.5 min.", "r²SCAN relaxation (16 atoms, 168 k-points, 5 steps): 11 s on 16 vCPUs (AMD EPYC).", "r²SCAN single point with band energies (16 atoms, 180 k-points, bands at 158 k-points): 16 s on 16 vCPUs (AMD EPYC).", "r²SCAN single point with density of states (16 atoms, 108 k-points, 864-point k-mesh for the density of states): 51 s on 16 vCPUs (AMD EPYC).", "r²SCAN+SOC single point with density of states (16 atoms, 108 k-points, 864-point k-mesh for the density of states): 1.7 min on 16 vCPUs (Intel Xeon).", "Together these used 1.8 vCPU-hours."]}}